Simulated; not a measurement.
{"material": "amorphous SiO₂/largely crystalline HfO₂ with an oxide layer of 75% Pb and 25% Sm", "family": "dipole layers between amorphous silica and largely crystalline hafnia", "design": {"dopant": "Pb", "codopant": "Sm", "share": 25}, "added_cations_1e14_per_cm2": {"Pb": 5.44, "Sm": 1.81}, "method": "Learned potentials made this structure. NEP89 quenched the two films, and PET-MAD relaxed them, and then, with every mass set to 25 u, melted the middle of the stack at 5000 K, held it at 3200 K for 4.5 ps, cooled it to 1400 K in 9 ps and then to 100 K, and relaxed it. r²SCAN in our DFT code at 500 eV (PAW, Γ point, dipole correction) then relaxed it for up to 12 steps, towards 0.12 eV/Å. Atoms tagged 0 stayed where the potentials put them, and those tagged 2 moved as one body. The undoped stacks' and crystalline oxides' values were calculated beforehand in our DFT code, with the same PAW files. A threshold shift is the vacuum step of a blank, which is the same stack with a layer of HfO₂, less this stack's. The learned potential is poor for open 4f shells, so it melted Y in place of Sm, and only the DFT relaxation tells the two apart. There Sm is trivalent, with its 4f electrons held in the core, so their levels are left out of the gap.", "check_against_measurements": "This method missed its check: for six elements, differences between mean shifts were 0.32 V off, where 0.25 was allowed and predicting no change gives 0.44. That supports a large change's direction, and not its size. The other quantities are unchecked. No measured shift was compared for Pb. No measured shift was compared for Sm.", "limits": "There is no silicon channel, gate metal or fixed charge, and the layer was put at the interface by hand. The potentials have no explicit long-range electrostatics. PET-MAD's energies favour large dipoles more than r²SCAN's do, so it probably exaggerates differences between layers. The slab's free faces can set its gap. The melt's height is fixed by an assumed volume for each oxide, which the added thickness mostly repeats.", "note": "This is one small glass. Its step scatters from glass to glass by 0.6 to 1.2 V, depending on the layer, so only the mean of many is a prediction. A state's shares are as our DFT code divides it among the atoms, and another division would give other shares.", "caution": "Some of these results are doubtful; see the notes after them.", "zero_of_the_shifts": "The blank only adds HfO₂ to HfO₂, which should shift nothing, yet its vacuum step lies 0.26 ± 0.05 V from that of the stack with no layer, for an unknown cause. So the zero of these shifts is unsure by about that much, and those from the blank were mostly more negative than the measured ones.", "threshold_shift_of_all_cells_V": {"mean": -0.701, "standard_error": 0.072, "cells": 126, "mean_from_the_stack_with_no_layer": -0.436}, "r2SCAN": {"vacuum_step_hafnia_less_silica_eV": -1.356, "slab_gap_eV": 3.708, "highest_filled_state_shares": {"O": 0.74, "Si": 0.02, "Hf": 0.02, "Sm": 0.0, "Pb": 0.22}, "lowest_empty_state_shares": {"O": 0.41, "Si": 0.0, "Hf": 0.16, "Sm": 0.0, "Pb": 0.43}, "threshold_shift_V": -0.072, "largest_force_left_eV_per_angstrom": 0.074, "dopants": {"Pb": {"effective_coordination_number": 3.77, "oxygen_bond_angstrom": 2.387, "share_of_its_oxygens_on_Si": 0.32, "share_of_its_oxygens_on_Hf": 0.68}, "Sm": {"effective_coordination_number": 5.07, "oxygen_bond_angstrom": 2.293, "share_of_its_oxygens_on_Si": 0.27, "share_of_its_oxygens_on_Hf": 0.73}}, "Si_O_Si_bridges": 43, "oxygens_on_one_Si": 10, "O_O_bonds": 0}, "structure_from_the_learned_potentials": {"cell_angstrom": [10.5, 10.5, 30.0], "elements": "O Si Si Si O O O Si O O O Si Si O Si O Si Si Si O Si O O Si O O O Si Si O O O O O Si O O Si O O Si O O O O Si O O Si O O O O Si O Si O O O Si Si O O Si O O O O O O O O O O O O O O O Hf O O O Hf O O O Hf O O Hf O Hf O O O O Hf O O O Hf O O Hf O O Hf Hf Hf O O O Hf O Hf O O O O O Hf Hf Hf Hf O O O Hf Hf O O Hf O O O Hf Hf Hf O Hf O O O Sm O O O O Pb Pb Pb O Pb Sm Pb O O Pb O O", "tags": "00111100000110111001000110100110001110100111110011010100111110001101111012212111111212121221211121122221122121122121221212122111122212221121222111111111111111111", "positions_angstrom": [[3.377, 3.662, 6.096], [4.443, 4.417, 7.08], [7.248, 6.689, 9.198], [6.293, 2.445, 11.038], [7.817, 7.09, 13.0], [1.182, 6.04, 12.184], [4.053, 10.207, 8.545], [3.452, 9.07, 7.542], [10.32, 10.194, 5.91], [0.429, 7.787, 7.193], [9.6, 4.135, 7.408], [3.096, 9.839, 12.263], [5.061, 10.392, 9.818], [0.727, 4.237, 5.453], [9.31, 9.655, 19.28], [5.568, 1.397, 10.04], [0.96, 7.554, 11.631], [1.226, 7.245, 8.542], [0.24, 4.218, 8.526], [1.411, 3.282, 12.043], [5.361, 7.169, 7.025], [0.87, 9.965, 8.365], [9.397, 2.346, 5.419], [8.619, 8.481, 12.806], [0.645, 1.334, 10.241], [4.699, 8.564, 6.638], [7.707, 2.912, 10.379], [9.644, 3.925, 5.821], [10.428, 0.563, 9.04], [2.204, 8.513, 12.046], [9.059, 10.409, 9.578], [4.219, 6.012, 6.958], [7.773, 5.666, 8.052], [6.551, 6.678, 6.033], [1.807, 1.96, 11.182], [5.272, 3.704, 10.977], [10.132, 3.797, 9.964], [0.819, 9.331, 6.865], [10.19, 0.517, 19.244], [2.749, 7.837, 8.38], [1.814, 3.294, 6.299], [8.346, 7.869, 9.417], [2.208, 0.709, 12.141], [6.494, 1.956, 12.566], [6.384, 5.015, 13.213], [2.197, 4.747, 12.218], [6.019, 4.172, 6.688], [0.948, 5.666, 8.638], [7.953, 9.334, 10.004], [6.46, 9.652, 9.513], [9.992, 1.498, 7.787], [10.16, 8.181, 12.38], [1.41, 1.772, 5.889], [3.891, 3.76, 10.155], [2.364, 9.515, 6.414], [7.235, 5.285, 6.543], [3.126, 4.621, 13.495], [3.077, 2.352, 10.286], [0.745, 7.714, 10.034], [9.058, 3.416, 11.144], [7.371, 5.747, 12.178], [4.112, 3.984, 8.605], [5.928, 7.349, 8.553], [10.37, 1.303, 6.205], [6.871, 6.106, 10.665], [9.366, 2.368, 12.336], [1.483, 3.366, 7.897], [7.895, 9.315, 11.613], [4.331, 9.876, 11.194], [8.699, 4.815, 11.953], [3.012, 4.941, 10.807], [8.346, 4.826, 5.426], [7.38, 4.282, 19.339], [3.392, 5.413, 22.763], [10.391, 0.162, 22.76], [8.042, 9.51, 20.204], [6.891, 7.94, 22.573], [3.526, 1.597, 18.488], [4.89, 3.867, 20.128], [2.785, 6.13, 16.907], [5.148, 6.459, 20.938], [9.266, 1.59, 15.572], [3.929, 6.06, 18.568], [10.392, 3.939, 24.149], [0.323, 6.218, 18.245], [8.64, 2.645, 24.52], [10.122, 4.364, 20.159], [1.641, 1.276, 23.043], [2.384, 3.832, 19.54], [5.14, 7.898, 24.528], [3.392, 3.937, 24.146], [9.015, 9.602, 17.636], [5.143, 1.274, 23.043], [1.541, 4.594, 16.506], [1.676, 1.511, 20.92], [4.689, 0.054, 16.389], [3.39, 2.686, 22.56], [10.342, 6.31, 20.227], [5.193, 1.408, 20.956], [1.645, 5.085, 24.58], [3.391, 0.159, 22.757], [8.641, 6.531, 23.06], [1.641, 2.645, 24.514], [6.778, 7.1, 18.571], [10.269, 0.842, 17.04], [8.642, 10.342, 24.577], [10.392, 5.415, 22.767], [6.753, 7.984, 20.439], [10.39, 9.194, 24.156], [10.444, 8.055, 17.215], [4.066, 3.63, 16.875], [5.141, 2.644, 24.515], [10.384, 2.69, 22.562], [6.008, 5.299, 18.411], [5.142, 5.084, 24.578], [3.508, 5.407, 20.405], [10.382, 7.942, 22.574], [8.639, 7.899, 24.535], [6.544, 1.836, 18.46], [6.89, 2.688, 22.56], [0.225, 2.627, 18.158], [8.641, 1.278, 23.046], [6.795, 2.619, 20.28], [5.144, 6.526, 23.056], [6.893, 3.937, 24.148], [10.333, 8.367, 19.341], [5.2, 9.12, 20.293], [1.793, 6.436, 20.908], [5.165, 1.822, 17.096], [3.392, 9.193, 24.152], [6.893, 5.413, 22.765], [1.643, 10.34, 24.574], [10.405, 2.432, 20.29], [5.14, 10.34, 24.575], [1.639, 7.898, 24.527], [8.643, 5.086, 24.581], [2.186, 2.983, 17.536], [3.497, 2.262, 20.354], [6.892, 9.192, 24.154], [8.581, 1.836, 20.861], [1.642, 6.528, 23.057], [6.892, 0.16, 22.76], [3.389, 7.938, 22.572], [8.535, 6.723, 20.94], [4.853, 4.519, 14.754], [5.867, 2.358, 15.251], [6.521, 5.214, 16.528], [1.74, 1.344, 16.435], [8.532, 9.44, 14.084], [7.932, 3.201, 14.119], [3.148, 9.126, 20.558], [5.928, 0.269, 14.104], [3.598, 9.854, 13.803], [9.632, 4.679, 17.14], [2.735, 9.858, 15.832], [10.168, 0.53, 13.721], [4.114, 6.385, 15.611], [9.209, 6.932, 16.21], [7.049, 7.453, 16.105], [0.48, 9.701, 16.04], [2.029, 7.95, 16.906]]}, "structure_after_r2SCAN": {"cell_angstrom": [10.5, 10.5, 30.0], "elements": "O Si Si Si O O O Si O O O Si Si O Si O Si Si Si O Si O O Si O O O Si Si O O O O O Si O O Si O O Si O O O O Si O O Si O O O O Si O Si O O O Si Si O O Si O O O O O O O O O O O O O O O Hf O O O Hf O O O Hf O O Hf O Hf O O O O Hf O O O Hf O O Hf O O Hf Hf Hf O O O Hf O Hf O O O O O Hf Hf Hf Hf O O O Hf Hf O O Hf O O O Hf Hf Hf O Hf O O O Sm O O O O Pb Pb Pb O Pb Sm Pb O O Pb O O", "tags": "00111100000110111001000110100110001110100111110011010100111110001101111012212111111212121221211121122221122121122121221212122111122212221121222111111111111111111", "positions_angstrom": [[3.377, 3.662, 6.096], [4.443, 4.417, 7.08], [7.275, 6.721, 9.171], [6.31, 2.477, 11.003], [7.952, 7.094, 13.023], [1.186, 6.073, 12.174], [4.053, 10.207, 8.545], [3.452, 9.07, 7.542], [10.32, 10.194, 5.91], [0.429, 7.787, 7.193], [9.6, 4.135, 7.408], [3.193, 9.84, 12.193], [5.111, 10.427, 9.758], [0.727, 4.237, 5.453], [9.469, 9.8, 19.168], [5.606, 1.436, 9.977], [1.007, 7.586, 11.611], [1.226, 7.245, 8.542], [0.24, 4.218, 8.526], [1.426, 3.272, 12.019], [5.361, 7.169, 7.025], [0.87, 9.965, 8.365], [9.397, 2.346, 5.419], [8.683, 8.512, 12.77], [0.671, 1.316, 10.239], [4.699, 8.564, 6.638], [7.713, 2.984, 10.359], [9.644, 3.925, 5.821], [10.428, 0.563, 9.04], [2.282, 8.523, 11.983], [9.073, 10.436, 9.62], [4.219, 6.012, 6.958], [7.773, 5.666, 8.052], [6.551, 6.678, 6.033], [1.838, 1.952, 11.161], [5.266, 3.719, 10.98], [10.162, 3.771, 9.954], [0.819, 9.331, 6.865], [10.369, 0.647, 19.142], [2.749, 7.837, 8.38], [1.814, 3.294, 6.299], [8.379, 7.905, 9.319], [2.288, 0.704, 12.108], [6.521, 1.97, 12.516], [6.468, 5.044, 13.134], [2.178, 4.758, 12.194], [6.019, 4.172, 6.688], [0.948, 5.666, 8.638], [7.97, 9.338, 9.961], [6.502, 9.689, 9.43], [9.992, 1.498, 7.787], [10.238, 8.273, 12.364], [1.41, 1.772, 5.889], [3.892, 3.772, 10.151], [2.364, 9.515, 6.414], [7.235, 5.285, 6.543], [3.082, 4.636, 13.484], [3.095, 2.356, 10.261], [0.742, 7.724, 10.026], [9.078, 3.43, 11.128], [7.478, 5.789, 12.15], [4.112, 3.984, 8.605], [5.928, 7.349, 8.553], [10.37, 1.303, 6.205], [6.953, 6.184, 10.662], [9.373, 2.377, 12.312], [1.483, 3.366, 7.897], [7.879, 9.246, 11.568], [4.415, 9.88, 11.127], [8.796, 4.856, 11.908], [3.002, 4.948, 10.793], [8.346, 4.826, 5.426], [7.557, 4.38, 19.077], [3.594, 5.618, 22.622], [10.593, 0.367, 22.619], [8.197, 9.643, 20.075], [7.093, 8.146, 22.432], [3.725, 1.641, 18.407], [5.11, 4.015, 20.012], [2.853, 6.268, 16.903], [5.337, 6.63, 20.819], [9.428, 1.698, 15.49], [4.105, 6.199, 18.476], [10.594, 4.144, 24.008], [0.552, 6.356, 18.099], [8.842, 2.851, 24.38], [10.302, 4.514, 19.964], [1.844, 1.481, 22.902], [2.606, 3.966, 19.405], [5.343, 8.103, 24.388], [3.594, 4.143, 24.005], [9.167, 9.756, 17.527], [5.345, 1.48, 22.902], [1.77, 4.651, 16.408], [1.875, 1.678, 20.79], [4.964, 0.057, 16.339], [3.592, 2.892, 22.419], [10.545, 6.458, 20.092], [5.404, 1.575, 20.828], [1.848, 5.291, 24.439], [3.594, 0.365, 22.616], [8.844, 6.736, 22.919], [1.843, 2.85, 24.373], [6.917, 7.183, 18.426], [10.455, 0.96, 16.936], [8.844, 10.547, 24.436], [10.594, 5.62, 22.627], [6.929, 8.1, 20.273], [10.593, 9.4, 24.015], [10.558, 8.197, 17.089], [4.35, 3.67, 16.882], [5.344, 2.849, 24.374], [10.586, 2.896, 22.421], [6.14, 5.384, 18.202], [5.344, 5.29, 24.438], [3.717, 5.539, 20.307], [10.585, 8.147, 22.433], [8.841, 8.104, 24.394], [6.806, 1.848, 18.393], [7.092, 2.894, 22.42], [0.444, 2.736, 18.042], [8.843, 1.484, 22.905], [7.003, 2.772, 20.139], [5.346, 6.732, 22.916], [7.095, 4.143, 24.007], [10.47, 8.492, 19.211], [5.39, 9.26, 20.105], [1.993, 6.591, 20.766], [5.41, 1.82, 17.058], [3.594, 9.399, 24.011], [7.096, 5.619, 22.624], [1.845, 10.546, 24.433], [10.609, 2.581, 20.155], [5.343, 10.546, 24.434], [1.841, 8.104, 24.386], [8.846, 5.292, 24.44], [2.409, 3.061, 17.421], [3.703, 2.407, 20.229], [7.094, 9.398, 24.014], [8.786, 2.016, 20.736], [1.844, 6.733, 22.916], [7.095, 0.366, 22.619], [3.592, 8.143, 22.431], [8.732, 6.869, 20.794], [4.915, 4.566, 14.683], [6.08, 2.367, 15.213], [6.688, 5.333, 16.337], [1.932, 1.44, 16.322], [8.58, 9.506, 14.023], [8.045, 3.277, 14.153], [3.342, 9.277, 20.373], [6.111, 0.271, 14.011], [3.774, 9.845, 13.691], [9.799, 4.771, 17.088], [2.941, 9.907, 15.752], [10.262, 0.563, 13.646], [4.168, 6.503, 15.59], [9.326, 7.042, 16.141], [7.173, 7.576, 15.973], [0.591, 9.815, 15.879], [2.139, 8.096, 16.889]]}, "notes_on_the_results": {"known_limit": "Where our DFT code holds a lanthanide's 4f shell in the core, it uses pslibrary's PAW files with an added f projector. That projector was set by agreement with VASP, so a repeat in VASP isn't wholly independent. "}, "run_times": ["melt and quench of 2 cells with the learned potential PET-MAD, 64 runs (161 atoms): 2,015 to 6,331 s each on 4 vCPUs (AMD EPYC, Intel Xeon).", "r²SCAN relaxation in our DFT code, 127 runs (161 atoms): 126 to 974 s each on 16 vCPUs (AMD EPYC, Intel Xeon).", "HSE06 single point in our DFT code, 4 runs (161 atoms): 677 to 1,255 s each on 16 vCPUs (AMD EPYC, Intel Xeon)."]}